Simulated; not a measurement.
{"formula": "Cs2LiBi", "space_group": "Cmcm", "property": "refractive index and optical absorption", "method": {"name": "r²SCAN with spin–orbit coupling, by independent particles, with the shift that would give HSE06's gap without the coupling, and without excitons, local fields or phonons", "program": "dft", "known_error": "In our tests it missed 15 measured gaps of compounds of Tl, Pb or Bi by 0.4 eV on average, mostly too low, and eight refractive indices were 4% too high."}, "notes": ["Each transition is smeared by 0.1 eV, which limits how well an onset is placed.", "The remaining notes are on the crystal's structure and ground state.", "The ground state's two gaps alone don't show whether spin–orbit coupling has inverted the bands.", "Without spin–orbit coupling, the gap in r²SCAN+rVV10 of a compound of Pb, Bi or Po can be far wider than the real one, as it is in PbTe and Bi₂Te₃.", "With spin–orbit coupling a gap in r²SCAN+rVV10 is usually too narrow, unless the bands are inverted, so it needn't be nearer the real one than the gap without."], "structure": {"cell": {"a": 11.761, "b": 8.918, "c": 6.791}, "sites": [["Cs", "8g", 0.167, 0.3619, 0.25], ["Li", "4a", 0, 0, 0], ["Bi", "4c", 0, 0.7591, 0.25]], "relaxed_in": "r²SCAN+rVV10", "starting_structure": "a calculated one, made by putting other elements into a structure from the Materials Project or the Crystallography Open Database and relaxing it with the learned potential PET-OMat"}, "values": {"refractive_index_at_long_wavelengths": 2.69, "electronic_permittivity": 7.23, "refractive_index_at_589_nm": 3.3, "refractive_index_at_589_nm_by_polarisation": {"along a": 3.02, "along b": 3.7, "along c": 3.13}, "birefringence_at_long_wavelengths": 0.128, "birefringence_at_589_nm": 0.681, "abbe_number": null, "onset_of_direct_absorption_at_1_per_μm_eV": 1.11, "onset_above_band_gap_eV": 0.3, "onset_of_direct_absorption_at_10_per_μm_eV": 1.75, "direct_absorption_at_589_nm_per_μm": 26, "efficiency_of_an_ideal_solar_cell_0.5_μm_thick_by_direct_absorption_percent": 21.2}, "ground_state": {"method": "r²SCAN+rVV10", "program": "dft", "energy_above_hull_meV_per_atom": 2, "magnetic_order": "none"}, "notes_on_the_results": {"notes": ["Every transition is moved up by 0.09 eV, which without the coupling would make the least direct gap 1.14 eV, as in HSE06. The coupling narrows r²SCAN's least direct gap by 0.24 eV, to 0.82 eV, which the shift makes 0.90 eV. It narrows r²SCAN's band gap by 0.30 eV, and the same change turns the 1.11 eV in HSE06 into 0.80 eV.", "The polarisations' onsets lie close together: their spread, from where one reaches 1 per μm to where all do, is 0.03 eV.", "Up to 8 eV, the mean ε₂, smoothed by 0.1 eV, has peaks of 11 at 2.4 eV and 5.6 at 3.7 eV.", "Light of 589 nm lies above the direct gap, so the index there is the real part of a complex one, which we haven't tested and which can change fast with the wavelength. The mean index doesn't rise from 656 nm to 486, where it is 3.50 and 2.69, so it has no Abbe number.", "Sunlight (AM1.5G) offers 54.2 mA/cm² above the band gap of 0.80 eV, of which a film 500 nm thick on a mirror, with no reflection at its front, absorbs 44.5 by direct transitions. With only the radiative loss of a perfect absorber with that gap, a film's efficiency would be 21.2%.", "Without the coupling, by the same functional and shift, absorption would reach 1 per μm at 1.45 eV, which is 0.34 eV above its band gap of 1.11 eV; at 589 nm the absorption would be 14 per μm and the index 3.76; a film's efficiency would be 23.5%."]}, "run_times": {"this_property": ["r²SCAN single point, 2 runs (8 atoms): 5 s (36 k-points) and 20 s (144 k-points) on 4 vCPUs.", "r²SCAN single point with band energies, 2 runs (8 atoms, 36 k-points): 9 s (bands at 57 k-points) and 15 s (bands at 15 k-points) on 4 vCPUs.", "HSE06 single point with band energies (8 atoms, 54 k-points, bands at 5 k-points): 21 s on 16 vCPUs (Intel Xeon).", "r²SCAN+SOC single point with band energies (8 atoms, 36 k-points, with a search for the band edges over many further k-points): 14 s on 16 vCPUs (Intel Xeon).", "r²SCAN+SOC single point with independent-particle optics (8 atoms, 105 k-points, 2,835-point k-mesh for the optics, 190 bands): 15 min on 16 vCPUs (Intel Xeon).", "r²SCAN single point with independent-particle optics (8 atoms, 105 k-points, 2,835-point k-mesh for the optics, 95 bands): 78 s on 16 vCPUs (Intel Xeon).", "r²SCAN single point with independent-particle optics (8 atoms, 48 k-points, 12-point k-mesh for the optics, 95 bands, k·p interpolation between the k-points): 27 s on 4 vCPUs (AMD EPYC).", "Together these used 4.7 vCPU-hours."]}}